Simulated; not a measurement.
{"formula": "LaBi2Sb2", "space_group": "Cmcm", "property": "electric field gradients and quadrupole couplings", "method": {"name": "r²SCAN+rVV10", "program": "dft", "known_error": "In our tests on 74 crystals, 83 quadrupole couplings of various elements lay typically 10% from the measured ones, and within 25% four times in five, though small ones can be far off."}, "notes": ["The gradients are for atoms at rest. Vzz is the tensor's principal value of largest size. A coupling is the size of eQVzz/h, for the isotope's tabulated quadrupole moment Q (Stone, IAEA, INDC(NDS)-0833, 2021, and for Bi arXiv:2503.19488). A site's number counts its element's sites in the structure's order. The gradients are calculated with harder PAW data than usual, which can change the gradients at elements other than Bi by about a tenth.", "Spin–orbit coupling is left out, which can move the gradients at and beside Bi and Sb. In our tests it moved some heavy elements' by next to nothing, and Bi's in Bi₂Se₃ by over half."], "caution": "Some of these results are doubtful; see the notes after them.", "structure": {"cell": {"a": 4.395, "b": 31.569, "c": 4.542}, "sites": [["La", "4c", 0, 0.1698, 0.25], ["Bi", "4c", 0, 0.5353, 0.25], ["Bi", "4c", 0, 0.9296, 0.25], ["Sb", "4c", 0, 0.359, 0.25], ["Sb", "4c", 0, 0.7504, 0.25]], "relaxed_in": "r²SCAN+rVV10", "starting_structure": "a calculated one from the Alexandria database"}, "values": {"sites": {"La": {"Vzz_1e21_V_per_m2": 5.88, "asymmetry": 0.62, "isotope": "139La", "quadrupole_coupling_size_MHz": 29.3, "highest_NQR_line_MHz": 6.02}, "Bi1": {"Vzz_1e21_V_per_m2": -5.07, "asymmetry": 0.7, "Vzz_axis": "along a", "isotope": "209Bi", "quadrupole_coupling_size_MHz": 51.7, "highest_NQR_line_MHz": 8.27}, "Bi2": {"Vzz_1e21_V_per_m2": -38.1, "asymmetry": 0.12, "Vzz_axis": "along c", "isotope": "209Bi", "quadrupole_coupling_size_MHz": 389, "highest_NQR_line_MHz": 64.7}, "Sb1": {"Vzz_1e21_V_per_m2": -29.6, "asymmetry": 0.81, "isotope": "121Sb", "quadrupole_coupling_size_MHz": 389, "highest_NQR_line_MHz": 106}, "Sb2": {"Vzz_1e21_V_per_m2": -39.2, "asymmetry": 0.09, "isotope": "121Sb", "quadrupole_coupling_size_MHz": 515, "highest_NQR_line_MHz": 154}}}, "ground_state": {"method": "r²SCAN+rVV10", "program": "dft", "energy_above_hull_meV_per_atom": 100, "magnetic_order": "none"}, "notes_on_the_results": {"notes": ["At Bi1, a coarser mesh of k-points changes the gradient by 8%.", "By Löwdin's projections, Bi1's p orbital along the axis of Vzz holds 1.05 electrons, and the two across it 1.01 each on average; Bi2's p orbital along the axis of Vzz holds 1.12 electrons, and the two across it 0.95 each on average. These counts move charge from anions to cations, so they compare only between sites with like neighbours, and to about 0.03 electron. In our tests an imbalance of under 0.2 electron followed the gradient poorly.", "At La, Sb1 and Sb2, a coarser mesh of k-points may change the gradient by up to a quarter, or by 0.04 × 10²¹ V/m² where it is small.", "Where the asymmetry is near 1, Vzz's sign and axis say little."]}, "run_times": {"this_property": ["r²SCAN+rVV10 single point with electric field gradients, 2 runs (10 atoms, 800 eV cutoff): 80 s (630 k-points) and 3.4 min (1,440 k-points) on 16 vCPUs.", "r²SCAN+rVV10 single point (10 atoms, 432 k-points): 13 s on 16 vCPUs (AMD EPYC).", "Together these used 79 vCPU-minutes."]}}